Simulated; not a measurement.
{"formula": "PrOs4Sb12", "space_group": "Im-3", "property": "plasma frequency and Fermi velocity", "method": {"name": "r²SCAN", "program": "Our DFT code and BoltzTraP2 26.3.1", "known_error": "In our tests on 28 metals, its plasma frequencies missed the measured ones by 13% in the median and were mostly too high, most of all in the magnets Fe and FeSn, at 1.7 and 2.6 times the measured."}, "notes": ["BoltzTraP2 interpolated the bands from 213 irreducible k-points. The sums over the Fermi surface are at 300 K, without spin–orbit coupling. The plasma frequency is Drude's, unscreened. All electrons are taken to have one mean free path λ, which isn't calculated. Correlations that make electrons heavier are left out.", "The remaining notes are on the crystal's structure and ground state.", "Pr is calculated as trivalent, with its 4f electrons held in the core, so their moment and levels are left out. Its PAW file is pslibrary's, regenerated with an added f projector that was set by agreement with VASP.", "The ground state's values with spin–orbit coupling are our DFT code's without it, plus the changes that VASP finds in r²SCAN, since our DFT code can't add it with our PAW files that hold 4f electrons in the core."], "values": {"plasma_frequency_eV": 1.96, "rms_fermi_velocity_1e5_m_per_s": 2.43, "resistivity_times_mean_free_path_1e-16_ohm_m2": 36.0}, "structure": {"cell": {"a": 9.365}, "sites": [["Pr", "2a", 0, 0, 0], ["Os", "8c", 0.25, 0.25, 0.25], ["Sb", "24g", 0, 0.1567, 0.34]], "relaxed_in": "r²SCAN", "starting_structure": "a calculated one from the Materials Project"}, "ground_state": {"method": "r²SCAN", "program": "our DFT code", "energy_above_hull_meV_per_atom": 0, "magnetic_order_without_4f_moments": "none"}, "notes_on_the_results": {"notes": ["On their own k-mesh, these sums have 0.61 states per eV and atom at the Fermi level.", "The remaining notes are on the crystal's structure and ground state.", "The ground state's Fermi level lies about 0.6 eV below a gap of about 0.4 eV, with 1 hole between them for every 17 atoms."]}, "run_times": {"this_property": ["Our DFT code, r²SCAN single point with band energies, 7 runs (17 atoms, 5×5×5 k-mesh): from 9 s (bands at 18 k-points) to 43 s (bands at 320 k-points) on 16 vCPUs (AMD EPYC), summing to 3.3 min.", "BoltzTraP2, band interpolation and Boltzmann transport, 4 runs (17 atoms): from 2 s (7 bands, 83 irreducible k-points) to 3 s (7 bands, 213 irreducible k-points) on 4 vCPUs (AMD EPYC), summing to 11 s.", "Together these used 53 vCPU-minutes."]}}